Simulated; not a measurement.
{"formula": "NaCuScCl6", "space_group": "C2", "property": "magnetic ground state among collinear orders", "method": {"name": "r²SCAN", "program": "dft", "known_error": "On insulators without a U in our tests, it told rightly whether a magnet has a net moment or is an antiferromagnet in 124 of 135, missed measured ordered moments by 0.4 μB on average, and gave an order to 9 of 22 that really have none. Its competing phases and elements may have used any of our builds. Put on one zero, their energies agreed within 0.13 meV per atom in nine of ten, but about one magnetic run in fifty ended in another state."}, "notes": ["The moments are spins alone, and a site's is that within a sphere whose radius is about 0.4 of its atom's shortest bond.", "A label such as Cl1 counts that element's sites, in the structure's order."], "caution": "Some of these results are doubtful; see the notes after them.", "values": {"magnetic_order": "antiferromagnetic", "kind_of_order_is_decided_in_this_method": false, "net_moment_μB_per_formula_unit": 0.0, "site_moments_μB": {"Cu": [0.6, -0.6], "Cl1": [0.08, -0.08], "Cl3": [0.07, -0.07]}, "list_of_orders_from_another_structure_or_filling": [{"order": "spins opposed in all of the Cu–Cu pairs at 6.12 Å and 2/3 at 6.33 Å", "energy_meV_per_magnetic_atom": -25}, {"order": "spins opposed in half of the Cu–Cu pairs at 6.12 Å and 2/3 at 6.33 Å", "energy_meV_per_magnetic_atom": -23}, {"order": "the ground state's order (spins opposed in none of the Cu–Cu pairs at 6.12 Å and 2/3 at 6.33 Å)", "energy_meV_per_magnetic_atom": -8.6}, {"order": "parallel spins", "energy_meV_per_magnetic_atom": 0}]}, "structure": {"cell": {"a": 6.591, "b": 10.597, "c": 6.195, "beta": 93.69}, "sites": [["Na", "2a", 0, 0, 0], ["Cu", "2b", 0, 0.3272, 0.5], ["Sc", "2b", 0, 0.6706, 0.5], ["Cl", "4c", 0.1307, 0.4851, 0.7274], ["Cl", "4c", 0.1698, 0.8146, 0.7519], ["Cl", "4c", 0.1767, 0.1742, 0.7041]], "relaxed_in": "r²SCAN", "starting_structure": "a calculated one from the Alexandria database"}, "ground_state": {"method": "r²SCAN", "program": "dft", "energy_above_hull_meV_per_atom": 25}, "notes_on_the_results": {"notes": ["By their coarse meshes of k-points, the list's energies can be several meV off.", "The crystal's relaxation began in space group P312 with 9 atoms in the primitive cell, and didn't keep that symmetry.", "The magnetic order is undecided, since the lowest states are too close to rank with confidence. One of them has a net moment of 1.0 μB per formula unit, and the values are for another. Spins are parallel out to 6.20 Å, and opposed in all of the Cu–Cu pairs at 6.24 Å and in none at 6.59 Å. The spins form alternating (010) layers, 5.3 Å apart. With its spins parallel, the net moment is 1.00 μB per formula unit, which counts the spin outside the spheres too.", "This is the lowest state found from eight collinear starts. The list's distances and energies, per Cu, are from rougher runs with fewer k-points, on the structure to which parallel spins first relaxed. With the two compared states relaxed and with the full k-points, this state lies 0.2 meV per Cu below parallel spins. The order that is lowest in the list was relaxed too, and ended clearly higher. The gap depends on the order: in r²SCAN and on the same k-points, another state, with a net moment of 1.0 μB per formula unit, has a gap that is 0.07 eV narrower. The list leaves out further states, from +16.0 up. In the list, the states at −8.6 and 0 are metals.", "Parallel spins gain 233 meV per Cu on leaving the crystal's symmetry, under which the electrons share a degenerate level's orbitals equally. That comes from filling some of those orbitals rather than others, together with the distortion, and mostly from the filling if the atoms hardly move. The comparison of the orders allows for it.", "The list is from before parallel spins gained 233 meV per Cu, so its differences hold much of that gain, and aren't couplings of the spins.", "Without a U, the gap in r²SCAN of a compound with moments on an open d shell can be several times too narrow."]}}